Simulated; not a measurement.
{"formula": "LaRhCuSn2", "space_group": "P4/nmm", "property": "Bader charges", "method": {"name": "r²SCAN, with Bader's analysis of the density", "program": "our DFT code", "known_error": "In our tests on over 100 crystals, our DFT code's and VASP's mean charges of an element differed by 0.01 e in the median, and by about 0.3 e at most, in perchlorates, where our DFT code's match a calculation with all the electrons."}, "notes": ["Sites are numbered by element in the order of the structure's list, and are given only where an element's atoms differ by 0.05 e or more.", "A Bader charge is not an oxidation state: in a salt it's usually smaller, and in an alloy it also counts how the atoms share the space.", "Our own script averages the atoms' charges, and gives any maximum of the density on a bond between two like atoms of a non-metal or metalloid to those atoms.", "Electrons between the atoms, as in an electride, count as an atom's unless the density has a maximum there.", "The values leave out spin–orbit coupling."], "structure": {"origin_choice": 2, "cell": {"a": 4.542, "c": 10.571}, "sites": [["La", "2c", 0.25, 0.25, 0.2428], ["Rh", "2c", 0.25, 0.25, 0.6275], ["Cu", "2a", 0.75, 0.25, 0], ["Sn", "2b", 0.75, 0.25, 0.5], ["Sn", "2c", 0.25, 0.25, 0.8729]], "relaxed_in": "r²SCAN", "starting_structure": "a calculated one from the Open Quantum Materials Database"}, "values": {"mean_charges_e": {"La": 1.58, "Rh": -1.16, "Cu": -0.37, "Sn": -0.02}, "charges_of_unlike_sites_e": {"Sn1": 0.26, "Sn2": -0.3}, "mean_basin_volumes_Å3": {"La": 23.1, "Rh": 23.0, "Cu": 17.2, "Sn": 22.8}}, "ground_state": {"method": "r²SCAN", "program": "our DFT code", "energy_above_hull_meV_per_atom": 11, "magnetic_order": "none"}, "run_times": {"this_property": ["Our DFT code, r²SCAN single point with Bader charges (10 atoms, 384 k-points): 32 s on 4 vCPUs (AMD EPYC)."]}}